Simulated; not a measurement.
{"material": "amorphous HfSiO₄", "defect": "S in place of Hf", "method": "These results are calculated by density functional theory, in the hybrid HSE06 unless a key names another functional. The film is modelled by 6 periodic cells, with no surface, which were chosen from 8 for a low energy, a wide gap and few dangling bonds. First the learned potential PET-MAD-S 1.6 quenched them from the melt at about 70 K/ps, with springs to keep hot anions from pairing. r²SCAN then aged each by keeping whichever of over 100 local disturbances lowered it, and r²SCAN+rVV10 relaxed it to zero stress. Plain r²SCAN then relaxed its atoms once more. Each site is a random Hf atom of a cell. The film only relaxes about the defect, and isn't melted or annealed with it, so an impurity that was there during growth may be bonded otherwise. Our plane-wave PAW DFT code relaxed each charge at fixed volume and spin, first in r²SCAN (500 eV) from distorted starts and from the neighbouring charges' structures, and then in HSE06 (450 eV) from the best of those, at Γ. Spin–orbit coupling and zero-point motion are left out. Charged cells have Kumagai and Oba's correction, and vertical levels that of Gake et al., both in our own code, with the film's dielectric constants from perturbation theory in r²SCAN, at Γ in one to three of its cells.", "known_error": "In our tests, mostly on vacancies, H and main-group guests in oxides and nitrides, a site's thermodynamic level in HSE06 moved by 0.05 eV in VASP at the same structures (root mean square), by 0.2 in a cell four times as large, and by 0.2 with 60% more starts, which moved a mean of six sites by 0.1. Most hardly moved, and a few by 1 eV or more. Those starts moved HSE06's vertical levels by 0.4 eV, and formation energies in both HSE06 and r²SCAN by 0.2, apart from two sites in Si₃N₄. Where we compared them, HSE06's gaps of such cells lay from about 1.5 eV under measured ones (SiO₂ and AlN) to about 1 over (Nb₂O₅), so whether a level near an edge is in a real film's gap isn't settled.", "check_against_measurements": "In HSE06, eleven vertical levels in amorphous oxides were 0.9 eV from measured absorption, photoemission and detrapping energies (root mean square), which misses our bar of 0.6, though an absorption also has the attraction that these leave out. The error in a change was 1.2 eV, against 2.1 for predicting none. HSE06's thermodynamic levels in two silicate glasses failed against redox potentials in melts: under 80% of pairs were in order, and changes were worse than predicting none. A melt compensates each charge and these cells don't, and the errors follow the defect's charge, by about 1 eV for each unit.", "definitions": "A level is the Fermi level at which two relaxed charges are equal in energy, whatever barrier lies between them. A vertical level keeps the atoms of its first charge, and has no attraction between electron and hole. Each method's edges are its own highest filled and lowest empty levels of the same cell with nothing added. They can be tail states, and they and the film's own traps can lie on the miscoordinated atoms that a fast quench leaves. U is the level at which a charge gains an electron less that at which it loses one. It is given only at sites where every carrier is on or beside the defect, and the spin on the S changes in both steps with no bond between anions made or broken, so its mean needn't be the difference of the mean levels. A carrier counts as spread if under about half of it lies in a sphere of 15 atoms' volume. So small a cell can't hold a shallow, hydrogen-like state. A state with no unpaired electron is spin-restricted. Each method has its own state of each charge, which is the lowest that it found, except that one with a spread carrier has to be 0.7 eV lower to count, and one with a carrier trapped elsewhere 0.5 eV. Charges that weren't tried can be lower, as the film itself can trap further carriers. A bond is any contact within 0.45 Å of the covalent radii's sum that no third atom bridges at over 80°. Formation energies have the Fermi level at the method's own valence edge, and exchange atoms with orthorhombic S₈ and hcp Hf. They leave out what the glass itself gained, where undoing the defect shows a gain. If the S held all the change, its formal valence would be the charge plus 4. An atom's spin or share is that in its Voronoi cell.", "charges_tried": ["+2", "+1", "0", "−1"], "site": "6 of 6", "place_angstrom": [1.15, 3.53, 7.86], "bonds_of_the_Hf_that_was_there_in_r2scan": "O at 1.94, O at 1.98, O at 1.99, O at 2.12, O at 2.19 Å", "the_host_cells_atoms_by_number_of_bonds_in_r2scan": {"Hf": {"5": 3, "6": 12, "7": 3}, "O": {"2": 36, "3": 36}, "Si": {"4": 18}}, "structure_before_relaxing_made_from_the_r2scan_host": {"lattice_angstrom": [[11.503, -0.005, 0.246], [-0.005, 11.708, -0.087], [0.246, -0.087, 11.244]], "positions_angstrom": {"Hf1": [4.73, 9.12, 5.4], "Hf2": [11.22, 11.03, 1.56], "Hf3": [3.26, 10.63, 8.06], "Hf4": [6.1, 2.56, 10.02], "Hf5": [11.15, 4.14, 5.41], "Hf6": [0.31, 0.24, 9.45], "Hf7": [7.0, 9.18, 3.42], "Hf8": [7.96, 3.81, 1.02], "Hf9": [5.01, 0.48, 4.88], "Hf10": [8.44, 10.36, 5.98], "Hf11": [10.75, 2.57, 1.66], "Hf12": [3.76, 6.9, 3.51], "Hf13": [0.2, 5.58, 2.58], "Hf14": [6.19, 4.19, 4.73], "Hf15": [9.31, 4.44, 9.1], "Hf16": [8.78, 1.14, 3.91], "Hf17": [2.84, 3.65, 4.81], "O18": [5.08, 11.12, 8.54], "O19": [7.39, 2.62, 5.31], "O20": [8.07, 10.08, 10.47], "O21": [9.92, 3.2, 11.4], "O22": [4.56, 1.51, 2.3], "O23": [4.51, 2.45, 4.93], "O24": [8.38, 10.76, 4.04], "O25": [1.13, 10.72, 4.95], "O26": [1.14, 11.14, 7.56], "O27": [5.47, 7.88, 3.83], "O28": [8.85, 7.53, 6.06], "O29": [4.18, 7.17, 1.52], "O30": [2.45, 2.82, 10.64], "O31": [10.13, 10.99, 9.15], "O32": [10.37, 10.15, 6.42], "O33": [10.85, 6.95, 7.58], "O34": [1.98, 6.53, 2.33], "O35": [0.61, 4.25, 0.92], "O36": [5.68, 4.45, 6.58], "O37": [0.27, 2.0, 8.65], "O38": [9.81, 2.66, 5.28], "O39": [4.0, 8.75, 7.37], "O40": [4.64, 1.43, 10.72], "O41": [2.02, 6.72, 7.61], "O42": [6.63, 2.12, 0.71], "O43": [2.31, 2.56, 3.18], "O44": [0.53, 8.11, 9.31], "O45": [8.84, 2.58, 2.45], "O46": [6.76, 9.24, 5.72], "O47": [8.51, 5.93, 8.13], "O48": [2.34, 0.88, 1.07], "O49": [6.34, 3.58, 2.67], "O50": [1.36, 5.11, 4.4], "O51": [9.48, 10.23, 1.32], "O52": [10.56, 0.79, 2.93], "O53": [6.78, 1.02, 3.3], "O54": [6.97, 9.44, 1.51], "O55": [10.72, 6.71, 1.57], "O56": [3.85, 10.98, 6.02], "O57": [3.78, 7.14, 5.62], "O58": [7.65, 5.52, 4.67], "O59": [10.01, 5.72, 10.44], "O60": [7.64, 3.94, 10.27], "O61": [2.98, 5.41, 11.24], "O62": [4.44, 6.16, 8.07], "O63": [8.8, 0.68, 6.1], "O64": [1.87, 8.01, 0.22], "O65": [6.29, 0.24, 6.39], "O66": [1.07, 8.8, 6.71], "O67": [2.98, 0.01, 3.55], "O68": [2.47, 0.39, 9.62], "O69": [3.12, 4.03, 7.05], "O70": [11.27, 0.98, 0.4], "O71": [0.74, 10.19, 10.8], "O72": [3.01, 9.03, 3.99], "O73": [6.84, 1.36, 8.74], "O74": [4.89, 3.74, 9.03], "O75": [7.73, 10.74, 7.99], "O76": [4.26, 5.01, 4.05], "O77": [1.16, 2.95, 5.82], "O78": [8.34, 5.67, 1.42], "O79": [8.46, 7.83, 3.58], "O80": [10.28, 5.95, 4.47], "O81": [1.17, 4.69, 9.47], "O82": [10.96, 4.36, 7.49], "O83": [5.42, 10.47, 3.91], "O84": [8.8, 7.98, 0.19], "O85": [8.98, 8.61, 8.41], "O86": [11.08, 3.72, 3.33], "O87": [8.7, 2.96, 7.78], "O88": [1.09, 10.15, 2.43], "O89": [2.82, 9.36, 9.46], "Si90": [2.98, 1.28, 2.51], "Si91": [8.6, 2.3, 6.36], "Si92": [3.53, 7.18, 7.22], "Si93": [1.56, 8.88, 10.3], "Si94": [0.46, 10.25, 6.33], "Si95": [6.07, 2.03, 2.23], "Si96": [6.41, 0.03, 7.99], "Si97": [2.75, 6.85, 0.89], "Si98": [9.26, 7.24, 7.6], "Si99": [3.07, 1.34, 10.81], "Si100": [0.71, 7.64, 7.78], "Si101": [1.84, 4.31, 10.87], "Si102": [9.43, 6.55, 0.59], "Si103": [4.55, 4.57, 7.71], "Si104": [8.79, 6.67, 4.64], "Si105": [8.82, 10.08, 9.07], "Si106": [8.27, 9.43, 0.6], "Si107": [2.06, 10.32, 3.7], "S108": [1.15, 3.53, 7.86]}}, "gap_in_hse06_ev": 5.85, "gap_in_r2scan_ev": 4.68, "levels": [{"charges": "+2/+1", "above_valence_edge_in_hse06_ev": 3.55, "below_conduction_edge_in_hse06_ev": 2.31, "above_valence_edge_in_r2scan_ev": 2.44}, {"charges": "+1/0", "above_valence_edge_in_hse06_ev": 0.66, "below_conduction_edge_in_hse06_ev": 5.19, "above_valence_edge_in_r2scan_ev": -0.05}, {"charges": "0/−1", "above_valence_edge_in_hse06_ev": 4.65, "below_conduction_edge_in_hse06_ev": 1.21, "above_valence_edge_in_r2scan_ev": 3.62}, {"charges": "+2/0", "above_valence_edge_in_hse06_ev": 2.1, "below_conduction_edge_in_hse06_ev": 3.75, "above_valence_edge_in_r2scan_ev": 1.2}], "vertical_levels": [{"from_charge": "+1", "to_charge": "+2", "above_valence_edge_in_hse06_ev": -0.5, "below_conduction_edge_in_hse06_ev": 6.35, "notes_on_hse06": ["Here it lies within the valence band."]}, {"from_charge": "+1", "to_charge": "0", "above_valence_edge_in_hse06_ev": 3.53, "below_conduction_edge_in_hse06_ev": 2.32}, {"from_charge": "−1", "to_charge": "0", "above_valence_edge_in_hse06_ev": 0.9, "below_conduction_edge_in_hse06_ev": 4.95}], "u_by_charge_in_hse06_ev": {"+1": -2.88, "0": 3.98}, "states_in_hse06": [{"charge": "+2", "unpaired_electrons": 0, "lowest_of_the_charges_tried_at_fermi_levels": "below 2.10 eV", "formation_energy_in_r2scan_ev": 5.48, "correction_included_in_hse06_ev": 0.11, "bonds_of_the_added_S": "O at 1.43, O at 1.44, O at 1.46, O at 1.52 Å", "unpaired_electrons_tried_in_either_method": [0], "starts": {"HSE06": 1, "r²SCAN": 12}, "largest_force_ev_per_angstrom": 0.027, "relaxed_positions_of_atoms_that_moved_over_0.15_angstrom": {"Hf4": [6.01, 2.43, 10.12], "Hf5": [11.33, 4.51, 5.08], "Hf9": [5.09, 0.48, 5.01], "Hf11": [10.63, 2.54, 1.57], "Hf13": [-0.25, 5.79, 2.03], "Hf14": [6.41, 4.28, 4.74], "Hf15": [8.68, 4.53, 9.06], "Hf16": [8.63, 1.13, 3.82], "Hf17": [3.2, 3.75, 4.87], "O19": [7.77, 2.76, 5.06], "O21": [9.67, 3.02, 11.37], "O22": [4.39, 1.82, 2.28], "O23": [4.86, 2.48, 4.9], "O28": [9.11, 7.67, 5.96], "O29": [3.97, 6.97, 1.56], "O30": [2.45, 2.78, 10.87], "O32": [10.36, 10.3, 6.41], "O33": [10.92, 6.65, 7.55], "O34": [1.65, 6.41, 2.23], "O35": [0.27, 4.32, 0.55], "O36": [6.02, 4.51, 6.63], "O37": [0.54, 2.08, 8.61], "O38": [10.19, 3.14, 5.84], "O40": [4.58, 1.32, 10.84], "O43": [2.23, 2.42, 3.6], "O47": [8.38, 6.02, 7.86], "O48": [2.23, 0.9, 1.25], "O50": [1.68, 5.05, 4.64], "O51": [9.54, 10.06, 1.25], "O52": [10.44, 0.79, 2.82], "O53": [6.63, 1.07, 3.31], "O54": [6.92, 9.82, 1.55], "O55": [10.78, 7.14, 0.95], "O58": [7.84, 5.64, 4.62], "O59": [9.51, 5.81, 10.32], "O60": [7.29, 4.06, 10.47], "O61": [2.71, 5.47, 11.05], "O63": [9.01, 0.87, 5.9], "O65": [6.49, 0.26, 6.47], "O66": [0.87, 8.72, 6.69], "O69": [3.47, 4.0, 6.8], "O73": [6.97, 1.2, 9.01], "O74": [4.99, 3.59, 8.93], "O76": [4.47, 5.06, 4.05], "O77": [0.87, 3.73, 6.87], "O78": [9.03, 5.52, 1.64], "O79": [8.49, 7.96, 3.48], "O80": [10.41, 6.18, 4.23], "O81": [1.36, 4.3, 9.14], "O82": [10.64, 3.98, 8.71], "O84": [8.25, 7.86, 0.48], "O85": [9.24, 8.55, 8.42], "O86": [11.16, 3.89, 3.2], "O87": [8.38, 3.0, 7.74], "Si90": [2.91, 1.31, 2.68], "Si91": [8.81, 2.47, 6.32], "Si95": [5.95, 2.14, 2.29], "Si96": [6.53, -0.02, 8.09], "Si97": [2.55, 6.79, 0.88], "Si99": [3.02, 1.27, 10.98], "Si101": [1.78, 4.21, 10.77], "Si102": [9.31, 6.68, 0.45], "Si103": [4.75, 4.52, 7.63], "Si104": [8.89, 6.85, 4.55], "S108": [0.46, 3.49, 8.22]}}, {"charge": "+1", "unpaired_electrons": 1, "carriers": "on or beside the defect", "formation_energy_in_r2scan_ev": 7.93, "correction_included_in_hse06_ev": -0.09, "bonds_of_the_added_S": "O at 1.50, O at 1.52, O at 1.60, O at 1.90 Å", "atoms_with_most_spin": [{"atom": "S108", "spin": 0.35}, {"atom": "O81", "spin": 0.32, "from_the_added_atom_angstrom": 1.9, "bonds": "Si at 1.64, S at 1.90 Å"}, {"atom": "O77", "spin": 0.18, "from_the_added_atom_angstrom": 1.6, "bonds": "S at 1.60, Hf at 2.25, Hf at 2.42 Å"}], "unpaired_electrons_tried_in_either_method": [1], "starts": {"HSE06": 2, "r²SCAN": 20}, "largest_force_ev_per_angstrom": 0.017, "relaxed_positions_of_atoms_that_moved_over_0.15_angstrom": {"Hf8": [7.81, 3.84, 1.1], "Hf15": [9.25, 4.35, 9.35], "Hf17": [3.0, 3.73, 4.92], "O19": [7.55, 2.62, 5.31], "O21": [9.75, 3.2, 11.35], "O23": [4.66, 2.48, 4.94], "O29": [4.11, 7.01, 1.4], "O35": [0.46, 4.24, 0.85], "O36": [5.98, 4.52, 6.64], "O37": [0.21, 2.06, 8.37], "O38": [9.95, 2.6, 5.37], "O43": [2.27, 2.48, 3.41], "O47": [8.6, 5.84, 8.24], "O60": [7.51, 3.99, 10.35], "O61": [2.61, 5.53, 11.01], "O62": [4.59, 6.24, 8.01], "O69": [3.4, 4.23, 6.81], "O77": [1.14, 2.97, 6.28], "O81": [0.72, 4.35, 9.39], "O82": [11.03, 4.18, 7.61], "Si101": [1.63, 4.26, 10.74], "Si103": [4.73, 4.65, 7.64], "S108": [0.72, 3.34, 7.78]}}, {"charge": "0", "unpaired_electrons": 0, "carriers": "on or beside the defect", "lowest_of_the_charges_tried_at_fermi_levels": "above 2.10 eV and below 4.65 eV", "formation_energy_in_r2scan_ev": 7.87, "bonds_of_the_added_S": "O at 1.52, O at 1.54, O at 1.59 Å", "other_minima": [{"uncorrected_energy_over_this_in_hse06_ev": 0.23, "unpaired_electrons": 0}], "unpaired_electrons_tried_in_either_method": [0, 2], "starts": {"HSE06": 2, "r²SCAN": 31}, "largest_force_ev_per_angstrom": 0.033, "relaxed_positions_of_atoms_that_moved_over_0.15_angstrom": {"Hf5": [11.44, 3.92, 5.41], "Hf8": [7.81, 3.85, 1.15], "Hf15": [9.2, 4.34, 9.41], "O21": [9.72, 3.19, 11.38], "O22": [4.63, 1.24, 2.3], "O23": [4.69, 2.46, 4.87], "O28": [8.83, 7.25, 6.15], "O29": [4.14, 7.03, 1.42], "O33": [10.87, 6.81, 7.68], "O35": [0.45, 4.25, 0.86], "O36": [5.98, 4.57, 6.6], "O37": [0.03, 2.18, 8.82], "O43": [2.53, 2.66, 2.98], "O47": [8.55, 5.86, 8.36], "O58": [7.73, 5.43, 4.49], "O60": [7.47, 4.02, 10.39], "O61": [2.68, 5.53, 11.06], "O62": [4.55, 6.24, 7.98], "O64": [1.9, 8.16, 0.27], "O69": [3.4, 4.23, 6.7], "O76": [4.41, 5.04, 3.99], "O77": [1.34, 2.7, 5.51], "O81": [0.91, 4.37, 9.42], "O82": [11.35, 4.07, 7.63], "O87": [8.83, 3.02, 7.85], "Si98": [9.27, 7.11, 7.69], "Si103": [4.7, 4.65, 7.57], "S108": [0.87, 3.32, 8.22]}}, {"charge": "−1", "unpaired_electrons": 1, "carriers": "on or beside the defect", "lowest_of_the_charges_tried_at_fermi_levels": "above 4.65 eV", "formation_energy_in_r2scan_ev": 11.49, "correction_included_in_hse06_ev": 0.35, "bonds_of_the_added_S": "O at 1.53, O at 1.57 Å", "atoms_with_most_spin": [{"atom": "S108", "spin": 0.62}, {"atom": "O82", "spin": 0.14, "from_the_added_atom_angstrom": 1.5, "bonds": "S at 1.53, Hf at 2.24, Hf at 2.59 Å"}, {"atom": "O81", "spin": 0.1, "from_the_added_atom_angstrom": 1.6, "bonds": "S at 1.57, Si at 1.67 Å"}], "unpaired_electrons_tried_in_either_method": [1], "starts": {"HSE06": 1, "r²SCAN": 13}, "largest_force_ev_per_angstrom": 0.013, "relaxed_positions_of_atoms_that_moved_over_0.15_angstrom": {"Hf3": [3.07, 10.72, 7.95], "Hf5": [11.4, 3.96, 5.43], "Hf6": [0.04, 0.5, 9.4], "Hf8": [7.84, 3.81, 1.14], "Hf15": [9.52, 4.01, 9.44], "O18": [4.9, 11.23, 8.45], "O20": [8.02, 9.92, 10.5], "O21": [9.79, 3.16, 11.51], "O22": [4.61, 1.26, 2.3], "O23": [4.68, 2.45, 4.87], "O26": [0.93, 11.44, 7.48], "O28": [8.76, 7.12, 6.21], "O33": [10.97, 7.04, 7.51], "O36": [6.05, 4.64, 6.56], "O37": [-0.64, 2.23, 9.04], "O40": [4.56, 1.51, 10.61], "O43": [2.5, 2.63, 3.04], "O47": [8.91, 5.69, 8.41], "O54": [7.01, 9.17, 1.54], "O58": [7.75, 5.38, 4.42], "O59": [10.21, 5.53, 10.61], "O61": [2.77, 5.53, 11.15], "O62": [4.59, 6.27, 8.01], "O64": [1.97, 8.18, 0.26], "O66": [1.14, 9.06, 6.99], "O68": [2.26, 0.56, 9.54], "O69": [3.5, 4.25, 6.7], "O74": [5.03, 3.8, 8.88], "O75": [7.6, 10.61, 8.06], "O76": [4.41, 5.04, 4.0], "O77": [1.34, 2.8, 5.65], "O79": [8.56, 7.82, 3.77], "O82": [11.36, 4.28, 7.64], "O84": [8.94, 7.9, 0.14], "O86": [11.22, 3.65, 3.38], "O89": [2.72, 9.52, 9.43], "Si94": [0.36, 10.36, 6.37], "Si98": [9.35, 7.03, 7.72], "Si103": [4.8, 4.7, 7.56], "Si104": [8.86, 6.53, 4.7], "S108": [1.16, 3.83, 8.07]}}]}